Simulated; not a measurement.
{"formula": "Au8InGa2", "space_group": "C2/m", "property": "Mössbauer parameters", "of": {"nucleus": "197Au"}, "method": {"name": "r²SCAN", "program": "dft", "known_error": "Those of linear gold(I) were 11 to 38% too small, and those of square-planar gold(III) up to 1.9 mm/s off, most of all where the measured one is near zero."}, "notes": ["Spin–orbit coupling is left out, which can move the gradients at and beside Au and In. In our tests it moved some heavy elements' by next to nothing, and Bi's in Bi₂Se₃ by over half."], "caution": "Some of these results are doubtful; see the notes after them.", "values": {"sites": {"Au1": {"isomer_shift_mm_per_s": null, "quadrupole_splitting_mm_per_s": 0.85, "Vzz_1e21_V_per_m2": 7.87, "asymmetry": 0.31, "Vzz_axis": "towards a neighbouring In"}, "Au2": {"isomer_shift_mm_per_s": null, "quadrupole_splitting_mm_per_s": 0.45, "Vzz_1e21_V_per_m2": 3.91, "asymmetry": 0.74, "Vzz_axis": "at 48° to its shortest bond (to Ga)"}, "Au3": {"isomer_shift_mm_per_s": null, "quadrupole_splitting_mm_per_s": 1.78, "Vzz_1e21_V_per_m2": 15.8, "asymmetry": 0.62, "Vzz_axis": "at 54° to its shortest bond (to Ga)"}, "Au4": {"isomer_shift_mm_per_s": null, "quadrupole_splitting_mm_per_s": 0.71, "Vzz_1e21_V_per_m2": 6.12, "asymmetry": 0.75, "Vzz_axis": "at 44° to its shortest bond (to Ga)"}}}, "structure": {"cell": {"a": 16.231, "b": 3.743, "c": 6.788, "beta": 104.65}, "sites": [["Au", "4i", 0.0808, 0, 0.4249], ["Au", "4i", 0.1761, 0, 0.9526], ["Au", "4i", 0.3215, 0, 0.7237], ["Au", "4i", 0.448, 0, 0.2674], ["In", "2a", 0, 0, 0], ["Ga", "4i", 0.2957, 0, 0.3293]], "relaxed_in": "r²SCAN", "starting_structure": "a calculated one from the Alexandria database"}, "ground_state": {"method": "r²SCAN", "program": "dft", "energy_above_hull_meV_per_atom": 29, "magnetic_order": "none"}, "notes_on_the_results": {"notes": ["The parameters are for atoms at rest. Velocities are for the γ ray of 77.3 keV. The splitting has the sign of eQVzz, for the ground level's tabulated quadrupole moment Q of +547 mb (Stone, IAEA, INDC(NDS)-0833, 2021). A site's number counts its element's sites in the structure's order.", "At Au1 the isomer shift comes out as +0.48 mm/s.", "At Au2 the isomer shift comes out as +0.33 mm/s.", "At Au2, a coarser mesh of k-points changes the quadrupole splitting by 0.03 mm/s.", "At Au3 the isomer shift comes out as +2.29 mm/s.", "At Au4 the isomer shift comes out as +1.01 mm/s.", "By Löwdin's projections in the DFT code, Au1's d orbitals hold 9.72 electrons, and dxy + dx²−y² − (dxz + dyz)/2 − dz² is +0.02, with z along the axis of Vzz; Au3's d orbitals hold 9.65 electrons, and dxy + dx²−y² − (dxz + dyz)/2 − dz² is −0.02, with z along the axis of Vzz; Au4's d orbitals hold 9.70 electrons, and dxy + dx²−y² − (dxz + dyz)/2 − dz² is +0.02, with z along the axis of Vzz. These counts move charge from anions to cations, so they compare only between sites with like neighbours, and to about 0.03 electron. A positive imbalance makes Vzz more positive, but uneven p orbitals, which aren't counted, often outweigh it.", "The isomer shift is against a source in Pt, from the density at the nucleus by a straight line that is fitted to the measured shifts of 12 sites. It misses those by nearly a fifth of their range, so the shift isn't given as a value."]}, "run_times": {"this_property": ["r²SCAN single point with electric field gradients (11 atoms, 1,080 k-points): 39 s on 16 vCPUs (Intel Xeon).", "r²SCAN single point with electric field gradients on a coarser k-mesh as a check (11 atoms, 450 k-points): 37 s on 4 vCPUs (Intel Xeon).", "r²SCAN single point (11 atoms, 450 k-points): 20 s on 16 vCPUs (AMD EPYC).", "Together these used 18 vCPU-minutes."]}}